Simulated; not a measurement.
{"formula": "MgZnTe2", "space_group": "Pmc2_1", "property": "Raman spectrum", "method": {"name": "harmonic modes at Γ, from force constants by displacements in r²SCAN+rVV10, and Born charges and Raman tensors by perturbation theory in r²SCAN, with Placzek's formula for a powder's areas at 532 nm and 300 K, off resonance", "program": "The DFT code, with our own scripts for the modes, their symmetries and their areas", "known_error": "In our tests on 40 insulators, half of 110 measured Raman lines were met within 1.4%, and nine in ten within 7%; the line of largest area was the one that is measured strongest in 8 of 10 crystals (whose spectra we took from memory), and no efficiency was set against a measured one."}, "notes": ["Strongest means of largest area. Widths aren't calculated, and a narrow line may stand taller.", "Only a few kinds of bond are examined in naming a mode's motion, so it may also stretch others.", "Stability away from Γ wasn't calculated.", "The values leave out spin–orbit coupling.", "The remaining notes are on the crystal's structure and ground state.", "The gap in r²SCAN+rVV10 is typically 20 to 30% too narrow, by our tests.", "With spin–orbit coupling a gap in r²SCAN+rVV10 is usually too narrow, so it needn't be nearer the real one than the gap without."], "caution": "Some of these results are doubtful; see the notes after them.", "values": {"lines_allowed_by_symmetry": 21, "strongest_line_cm-1": 74, "strongest_line_percent_of_area": 34, "strongest_line_efficiency_1e-9_per_cm_per_sr": 42, "total_efficiency_1e-9_per_cm_per_sr": 120, "lines": [{"frequency_cm-1": 38, "symmetry": "A2", "area_percent_of_strongest": null, "kinetic_energy_and_motion": "Te 63%, Zn 37%"}, {"frequency_cm-1": 40, "symmetry": "A1", "area_percent_of_strongest": null, "kinetic_energy_and_motion": "Te 73%, Zn 20%"}, {"frequency_cm-1": 41, "symmetry": "A2", "area_percent_of_strongest": null, "kinetic_energy_and_motion": "Te 84%, Mg 16%"}, {"frequency_cm-1": 53, "symmetry": "B1", "area_percent_of_strongest": 16, "kinetic_energy_and_motion": "Te 69%, Zn 21%"}, {"frequency_cm-1": 63, "symmetry": "B2", "area_percent_of_strongest": 48, "kinetic_energy_and_motion": "Te 71%, Zn 21%"}, {"frequency_cm-1": 74, "symmetry": "A1", "area_percent_of_strongest": 100, "kinetic_energy_and_motion": "Te 65%, Zn 26%"}, {"frequency_cm-1": 113, "symmetry": "B2", "area_percent_of_strongest": 8, "kinetic_energy_and_motion": "Te 88%"}, {"frequency_cm-1": 128, "symmetry": "A1", "area_percent_of_strongest": 41, "kinetic_energy_and_motion": "Te 98%"}, {"frequency_cm-1": 130, "symmetry": "B2", "area_percent_of_strongest": "<1", "kinetic_energy_and_motion": "Te 91%"}, {"frequency_cm-1": 162, "symmetry": "A2", "area_percent_of_strongest": "<1", "kinetic_energy_and_motion": "Zn 63%, Te 37%; stretches Zn–Te"}, {"frequency_cm-1": 162, "symmetry": "B1", "area_percent_of_strongest": 2, "kinetic_energy_and_motion": "Zn 60%, Te 40%; stretches Zn–Te"}, {"frequency_cm-1": 167, "symmetry": "A1", "area_percent_of_strongest": 19, "kinetic_energy_and_motion": "Zn 77%, Te 23%; stretches Zn–Te"}, {"frequency_cm-1": 172, "symmetry": "B2", "area_percent_of_strongest": 3, "kinetic_energy_and_motion": "Zn 66%, Te 34%; stretches Zn–Te"}, {"frequency_cm-1": 176, "symmetry": "A1", "area_percent_of_strongest": 6, "kinetic_energy_and_motion": "Zn 56%, Te 44%; stretches Zn–Te"}, {"frequency_cm-1": 179, "symmetry": "B2", "area_percent_of_strongest": 4, "kinetic_energy_and_motion": "Zn 74%, Te 26%; stretches Zn–Te"}, {"frequency_cm-1": 242, "symmetry": "A1", "area_percent_of_strongest": 18, "kinetic_energy_and_motion": "Mg 83%, Te 17%; stretches Mg–Te"}, {"frequency_cm-1": 250, "symmetry": "B1", "area_percent_of_strongest": 6, "kinetic_energy_and_motion": "Mg 83%, Te 17%; stretches Mg–Te"}, {"frequency_cm-1": 250, "symmetry": "A2", "area_percent_of_strongest": 2, "kinetic_energy_and_motion": "Mg 84%, Te 16%; stretches Mg–Te"}, {"frequency_cm-1": 259, "symmetry": "B2", "area_percent_of_strongest": 7, "kinetic_energy_and_motion": "Mg 91%; stretches Mg–Te"}, {"frequency_cm-1": 262, "symmetry": "A1", "area_percent_of_strongest": 9, "kinetic_energy_and_motion": "Mg 92%; stretches Mg–Te"}, {"frequency_cm-1": 265, "symmetry": "B2", "area_percent_of_strongest": 3, "kinetic_energy_and_motion": "Mg 90%; stretches Mg–Te"}], "optical_modes_by_where_symmetry_allows_them": {"Raman": "4A2", "Raman and infrared": "7A1 + 3B1 + 7B2"}, "mean_electronic_permittivity": 6.17}, "structure": {"cell": {"a": 4.402, "b": 7.691, "c": 7.265}, "sites": [["Mg", "2a", 0, 0.1698, 0], ["Zn", "2b", 0.5, 0.3372, 0.4986], ["Te", "2a", 0, 0.1757, 0.3836], ["Te", "2b", 0.5, 0.3449, 0.8629]], "relaxed_in": "r²SCAN+rVV10", "starting_structure": "a calculated one from the Alexandria database"}, "ground_state": {"method": "r²SCAN+rVV10", "program": "dft", "energy_above_hull_meV_per_atom": 21, "magnetic_order": "none"}, "notes_on_the_results": {"notes": ["Its lines under 50 cm⁻¹ aren't counted among the strongest, in the shares or in the efficiencies. They lie close to the laser's own line, and their areas go nearly as the inverse square of an unsure frequency. As calculated, and in percent of the strongest line above 50 cm⁻¹, those areas are 35 at 38, 9 at 40 and 76 at 41 cm⁻¹.", "In the vibration at 74 cm⁻¹, with the largest move of an atom taken as 0.1 Å, the first-order changes of length include −0.02 to +0.03 Å for Zn–Te (2.64 to 2.66 Å long, and changing most at 2.64).", "For the three strongest lines above 50 cm⁻¹, the sites with at least 15% of the kinetic energy are: Te1 (42%), Zn (26%) and Te2 (23%) in the A1 line at 74 cm⁻¹; Te1 (39%), Te2 (32%) and Zn (21%) in the B2 line at 63 cm⁻¹; Te2 (52%) and Te1 (46%) in the A1 line at 128 cm⁻¹. An element's sites are numbered in the structure's order.", "With a least direct gap of only 2.17 eV in r²SCAN+rVV10, the Raman strengths are rough, and in our test a gap of 1.2 eV gave ZnO the wrong strongest line. They grow fast as a gap narrows, so any error in the gap shows in them, and a laser of 2.33 eV that is near the real gap, or above it, gives other strengths, by resonance.", "Polar modes are given at their transverse frequencies, with only the Raman area that is scattered within about 15 cm⁻¹ of those. Their longitudinal and oblique waves scatter at other frequencies, up to 289 cm⁻¹, and are left out of the lines, the total and the shares."]}, "run_times": {"this_property": ["r²SCAN+rVV10 finite-difference Γ-point phonons with their ground state (8 atoms, 60 k-points): 54 s on 16 vCPUs (Intel Xeon).", "r²SCAN DFPT permittivity and Born charges with their ground state (8 atoms, 60 k-points, 360-point k-mesh for the density and further k-points of its own for the field's response): 37 s on 16 vCPUs (AMD EPYC).", "r²SCAN DFPT Raman tensors and χ⁽²⁾ with their ground state (8 atoms, 60 k-points, 360-point k-mesh for the density and further k-points of its own for the field's response): 5.0 min on 16 vCPUs (AMD EPYC).", "Together these used 1.7 vCPU-hours."]}}